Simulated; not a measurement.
{"formula": "Ca2MnAsO6", "space_group": "P2_1/m", "property": "refractive index and optical absorption", "method": {"name": "r²SCAN+U by independent particles, moved to HSE06's gap, without excitons, local fields, phonons or spin–orbit coupling", "program": "dft", "known_error": "We have no test on magnets, and in our tests on 54 other crystals with direct gaps over 1.2 eV, it missed the refractive index measured below the gap by 3% on average."}, "notes": ["In a magnet one shift for all transitions is crude, and those within an ion's own shell, which colour many such crystals, are missing.", "The onsets share the error of HSE06's gap. In our tests on 44 magnetic insulators of 3d metals, HSE06 missed the measured gap, mostly an edge of absorption, by 0.7 eV on average, and was usually too wide.", "The remaining notes are on the crystal's structure and ground state.", "In our tests on oxides, the gap in r²SCAN with a U missed measured ones by 0.5 eV on average, and was about as often too wide as too narrow.", "r²SCAN+U can choose the wrong magnetic order, or give one to a crystal that really has none."], "values": {"refractive_index_at_long_wavelengths": 2.05, "electronic_permittivity": 4.22, "refractive_index_at_589_nm": 2.12, "refractive_index_at_589_nm_by_polarisation": {"at 29° from a": 2.04, "at 32° from c": 2.16, "along b": 2.16}, "birefringence_at_long_wavelengths": 0.109, "birefringence_at_589_nm": 0.129, "abbe_number": 20, "onset_of_direct_absorption_at_1_per_μm_eV": 3.13, "onset_above_band_gap_eV": 0.29, "onset_of_direct_absorption_at_10_per_μm_eV": 3.94, "direct_absorption_at_589_nm_per_μm": 0, "efficiency_of_an_ideal_solar_cell_0.5_μm_thick_by_direct_absorption_percent": 2.8}, "structure": {"cell": {"a": 5.401, "b": 7.392, "c": 5.418, "beta": 93.32}, "sites": [["Ca", "2e", 0.0154, 0.25, 0.5419], ["Ca", "2e", 0.503, 0.25, 0.0399], ["Mn", "2a", 0, 0, 0], ["As", "2d", 0.5, 0, 0.5], ["O", "2e", 0.5876, 0.25, 0.4774], ["O", "2e", 0.9335, 0.25, 0.9768], ["O", "4f", 0.2192, 0.0421, 0.2968], ["O", "4f", 0.3196, 0.0395, 0.7619]], "relaxed_in": "r²SCAN+U (U = 1.7 eV on Mn)", "starting_structure": "a calculated one from the Open Quantum Materials Database"}, "ground_state": {"method": "r²SCAN+U", "program": "dft", "energy_above_hull_meV_per_atom": 95, "magnetic_order": "antiferromagnetic"}, "notes_on_the_results": {"notes": ["Every transition is moved up by 1.27 eV, which makes the least direct gap 2.84 eV, as in HSE06. That is also its band gap.", "The transition across r²SCAN+U's least direct gap is forbidden or nearly so: its Kane energy 2|p|²/m is under 0.01 eV. The first transition at that point whose mean Kane energy is 1 eV or more lies 3.00 eV higher.", "Some polarisation reaches 1 per μm at 3.10 eV, and at 3.79 eV all of them do, a spread of 0.69 eV. The first polarisation lies along b and the last at 28° from a, 90° apart. In between, the strongest absorption falls back to 1.0 per μm, at 3.64 eV.", "Up to 10 eV, the mean ε₂, smoothed by 0.1 eV, has peaks of 2.3 at 4.3 eV, 2.3 at 5.0 eV and 4.9 at 6.3 eV.", "Sunlight (AM1.5G) offers 2.8 mA/cm² above the band gap of 2.84 eV, of which a film 500 nm thick on a mirror, with no reflection at its front, absorbs 1.2. With only the radiative loss of a perfect absorber with that gap, a film's efficiency would be 2.8%."]}, "run_times": {"this_property": ["HSE06 single point with band energies (40 atoms, 3×3×3 k-mesh, bands at 7 k-points, spin-polarised): 67 s on 32 vCPUs (AMD EPYC).", "r²SCAN+U single point with independent-particle optics (40 atoms, 96 k-points, 48-point k-mesh for the optics, 334 bands, k·p interpolation between the k-points, spin-polarised): 3.0 min on 16 vCPUs (AMD EPYC).", "r²SCAN+U single point with independent-particle optics (40 atoms, 96 k-points, 1 k-point for the optics, 113 empty bands, spin-polarised): 65 s on 16 vCPUs (AMD EPYC).", "Together these used 1.7 vCPU-hours."]}}